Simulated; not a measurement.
{"formula": "LaCoH6", "space_group": "R-3m", "property": "band gap", "method": {"name": "HSE06, without phonons or spin–orbit coupling, but for the values that name the coupling", "program": "dft", "known_error": "In our tests on eight compounds of Cr, Fe, Co or Ni without moments, HSE06's gap was always wider than the measured one, by 0.5 to 2.3 eV, about as much as it lay above plain r²SCAN's."}, "notes": ["If this gap lies between the filled and the empty d levels of Co, HSE06 may overstate it, since in pyrite it sets such levels over 1 eV farther apart than GW does (Zhang and Jiang, 2021, Front. Chem. 9, 747972).", "Coordinates of k are in the reciprocal axes of the conventional cell."], "values": {"band_gap_eV": 3.18, "gap_type": "indirect", "valence_top_at": "Γ", "conduction_bottom_at": "zone-boundary point k = (0, 0.5, 1)", "least_direct_gap_eV": 3.47, "least_direct_gap_at": "zone-boundary point k = (0, 0.5, 1)", "band_gap_with_spin_orbit_eV": 3.17}, "structure": {"cell": {"a": 4.535, "c": 11.36}, "sites": [["La", "3a", 0, 0, 0], ["Co", "3b", 0, 0, 0.5], ["H", "18h", 0.1618, 0.8382, 0.4272]], "relaxed_in": "r²SCAN", "starting_structure": "a calculated one, made by putting other elements into a structure from the Materials Project or the Crystallography Open Database and relaxing it with the learned potential PET-OMat"}, "ground_state": {"method": "r²SCAN", "program": "dft", "energy_above_hull_meV_per_atom": 0, "band_gap_eV": 2.12, "magnetic_order": "none"}, "notes_on_the_results": {"notes": ["The gap with spin–orbit coupling is HSE06's, less the 0.01 eV that the coupling takes from the gap in r²SCAN on this structure."]}, "run_times": {"this_property": ["HSE06 single point with band energies (8 atoms, 5×5×5 k-mesh, bands at 5 k-points): 7 s on 16 vCPUs (AMD EPYC).", "r²SCAN+SOC single point with band energies (8 atoms, 5×5×5 k-mesh, with a search for the band edges over many further k-points): 4 s on 16 vCPUs (AMD EPYC).", "Together these used 2.9 vCPU-minutes.", "Of these, the runs added for a study of the band edges with spin–orbit coupling (methods run: r²SCAN+SOC) used 64 vCPU-seconds.", "A calculation may also rest on runs that weren't added for it."]}}